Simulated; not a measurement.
{"formula": "Zr2InN", "space_group": "P6_3/mmc", "property": "dilute substitutional solute", "of": {"solute": "Ga"}, "method": {"name": "r²SCAN supercell, relaxed in a fixed cell and corrected for its strain", "program": "dft", "known_error": "In pure non-magnetic metals, plain r²SCAN missed 22 measured heats of solution by 0.13 eV on average and up to 0.5, 32 changes of volume by 0.6 Å³ and up to 3.8, with transition metals' the worst, and 18 bindings with a vacancy by 0.07 eV and up to 0.2, and all three heats at saturation were 0.3 to 0.7 eV too high; no compound was checked."}, "notes": ["One atom of Ga took the place of one of In or N or Zr in a supercell of 72 atoms that repeats every 9.9 Å, and the atoms were relaxed in the fixed cell. Each of three unlike sites was calculated."], "structure": {"cell": {"a": 3.29, "c": 14.915}, "sites": [["Zr", "4f", "1/3", "2/3", 0.5839], ["In", "2c", "1/3", "2/3", 0.25], ["N", "2a", 0, 0, 0]], "relaxed_in": "r²SCAN", "starting_structure": "a calculated one from the Materials Project"}, "values": {"replaces": "In", "heat_of_solution_from_its_element_eV": -0.58, "chemical_potential_of_the_replaced_atom_for_that_heat_from_its_element_eV": -0.57, "heat_of_solution_at_saturation_eV": 0.46, "change_of_volume_Å3_per_solute_atom": -4.6}, "ground_state": {"method": "r²SCAN", "program": "dft", "energy_above_hull_meV_per_atom": 0, "magnetic_order": "none"}, "notes_on_the_results": {"notes": ["Its heat of solution on In is −0.58 eV, counted from α-Ga (space group Cmce), so dissolving it gives off heat. That is for the growth of the host that favours the solute most, with a chemical potential, counted from the element at 0 K, of −0.57 eV for In, in equilibrium with solid InZr₄N₃ from OQMD and solid Zr₃InN (structure by analogy). The heat would be 1.30 eV on N and 2.32 eV on Zr, in the growth that favours each. So those differences needn't be site preferences. The Ga prefers the site of In to that of N by 1.99 eV where the host is grown poorest in In or Zr, and the site of In to that of N by 1.78 eV where it is poorest in N. At saturation the heat on In is 0.46 eV, with chemical potentials, counted from the elements at 0 K, of −0.70 eV for Ga and −0.22 eV for In, in equilibrium with solid InZr₄N₃ from OQMD and solid ZrGa from the Materials Project. That heat depends on how stable solid InZr₄N₃ really is, for which only a predicted structure was used. The higher the heat at saturation, the less dissolves.", "With the Ga on In, relaxing moves the nearest atoms: 6 Zr by 0.04 Å inwards; 6 In by 0.02 Å inwards. The Ga stays on the site, and as nearest neighbours has 6 Zr at 3.08 Å and 6 In at 3.27 Å. By the cell's stress and the host's bulk modulus, each atom of Ga would shrink the crystal by 4.6 Å³, or 26% of a mean atom's volume. This state has no moments, and no run started with one on the solute.", "On N the Ga would change the volume by +19.7 Å³, and has 6 Zr at 2.50 Å. On Zr it would change the volume by +2.1 Å³, ends 0.60 Å off the site, and has 3 In at 2.80 Å, 3 N at 2.82 Å and 6 Zr at 3.29 Å.", "No site between the atoms was calculated. Each cell was relaxed again after the Ga had been pushed 0.3 Å off its place, so that no symmetry could hold it. That gained no more than 0.02 eV. A lower form may still have been missed. Zero-point motion and the entropy of vibrations are left out."]}, "run_times": {"this_property": ["Choice of a supercell: 2 s on 16 vCPUs (AMD EPYC).", "r²SCAN single point, 3 runs (8 atoms, 1,296 k-points): 12 to 18 s each on 4 vCPUs (AMD EPYC), summing to 43 s.", "r²SCAN single point, 6 runs (72 atoms): from 53 s (18 k-points, spin-polarised) to 2.9 min (144 k-points) on 16 vCPUs (AMD EPYC), summing to 10 min.", "r²SCAN relaxation in a fixed cell, 9 runs (72 atoms, 18 k-points): from 38 s (4 steps) to 2.3 min (6 steps) on 16 vCPUs (AMD EPYC), summing to 11 min.", "Together these used 5.7 vCPU-hours.", "Its runs, timed or not, include those on the perfect crystal, but not any shared ones behind its elements' energies and its competing phases."]}}